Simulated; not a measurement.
{"formula": "Ba3Th2PuN6", "space_group": "C2/m", "property": "orbital make-up of the electronic states", "method": {"name": "r²SCAN, with Löwdin's projections of the states", "program": "our DFT code", "known_error": "In our tests on 61 crystals, our DFT code and VASP agreed within 0.05 eV on a centre and 1 point on a share nine times in ten, but another choice of orbitals often changes a share by 10 to 60% of itself, and typically moves a centre by 0.1 eV, or by 0.3 for an early metal's d and 0.7 for a metal's p."}, "notes": ["Our DFT code projects the states on free atoms' orbitals, made orthogonal by Löwdin's method, and our own script averages over energy, so counts and shares are approximate.", "A shell's centre is the mean energy of the middle 80% of its filled states, over all its element's atoms, and its marks are the means around their 10% and 90% points. Its count includes its share of the bonds, so a formally empty shell has one too.", "What a shell has below the lowest energy that is counted, as in the 2s bands of N, O and F, is left out, so its count can be short.", "Energies are from the Fermi level, and states are counted down to −12 eV, or −17 for Ba 5p. A shell may have gaps between its marks, so its centre is a mean and needn't be a level. Weight in a distant band can pull a mark far out, and the centre too.", "In reality the 5f states of Pu are much changed by spin–orbit coupling and by correlation, which are left out, so their figures are only a rough guide.", "Densities of states are of both spins, and are converged to about 5%, except beside narrow peaks and in dips. Those at the Fermi level are averaged over about 0.1 eV, so beside a steep edge they take in its tail.", "The rest of the states lies in shells that aren't named, such as most elements' outer s, or in no orbital, as between the atoms. Most metals' empty p shells aren't projected on, so their neighbours' counts and shares take in part of that weight.", "The empty d shell of Ba is projected on for the shares, and not for the counts.", "The d shells of Ba, Th and Pu are wide enough to take in part of the neighbours' states, so their weight in the filled states and at the Fermi level can be too high.", "The f shell of Th is empty in the free atom, so its count is mixed in from other states, and its weight in the filled states and at the Fermi level depends much on the projection.", "These states are calculated without spin–orbit coupling, which would split Ba 5p, Th 5f and Th 6d.", "The remaining notes are on the crystal's structure and ground state.", "A partly filled 5f shell has several states in r²SCAN, and a calculation can end in one that is up to 0.1 eV per atom above the lowest, with another gap and another ranking of the magnetic orders. In our tests, r²SCAN's volumes for metals with moments on plutonium ran from 6% too small to 10% too large.", "The ground state's moments on plutonium are the spins alone, without the orbital moments that spin–orbit coupling brings. The real moments on plutonium, and their order, may be quite different, and in many such metals they vanish.", "DFT can miss strong correlation in the 5f bands of plutonium, so the real states at the Fermi level may be quite different.", "r²SCAN can give a metal moments that are too large, or that the real one lacks, and can choose the wrong order."], "caution": "The crystal's structure or ground state is in some doubt; see the notes after the results.", "values": {"filled_shells": {"Ba 5p": {"electrons_per_atom": 5.9, "centre_eV": -13.11, "lower_mark_eV": -14.2, "upper_mark_eV": -11.7}, "Th 6d": {"electrons_per_atom": 1.8, "centre_eV": -2.27, "lower_mark_eV": -4.4, "upper_mark_eV": -1.0}, "Th 5f": {"electrons_per_atom": 0.6, "centre_eV": -1.54, "lower_mark_eV": -5.3, "upper_mark_eV": -0.6}, "Pu 6d": {"electrons_per_atom": 1.7, "centre_eV": -2.28, "lower_mark_eV": -5.7, "upper_mark_eV": -1.1}, "Pu 5f": {"electrons_per_atom": 4.9, "centre_eV": -1.15, "lower_mark_eV": -2.2, "upper_mark_eV": -0.3}, "N 2p": {"electrons_per_atom": 4.2, "centre_eV": -1.82, "lower_mark_eV": -2.9, "upper_mark_eV": -0.7}}, "states_at_the_fermi_level_per_eV_per_atom": 0.014, "mean_states_per_eV_per_atom_in_ranges_from_the_fermi_level": {"−1.5 to 0 eV": 0.89, "−0.3 to 0 eV": 0.39, "0 to 0.3 eV": 0.027, "0 to 1.5 eV": 0.33}, "shares_at_the_fermi_level_percent": {"Pu 5f": 43, "N 2p": 34, "Ba 5d": 12, "Th 5f": 3, "Th 6d": 3, "Pu 6d": 1, "the rest": 4}, "states_at_the_fermi_level_per_eV_per_atom_of_its_element": {"Ba 5d": 0.007, "Th 6d": 0.003, "Th 5f": 0.003, "Pu 6d": 0.002, "Pu 5f": 0.074, "N 2p": 0.01}}, "structure": {"cell": {"a": 6.462, "b": 11.187, "c": 6.752, "beta": 108.54}, "sites": [["Ba", "2a", 0, 0, 0], ["Ba", "4g", 0, 0.337, 0], ["Th", "4h", 0, 0.1669, 0.5], ["Pu", "2d", 0, 0.5, 0.5], ["N", "4i", 0.2389, 0, 0.6925], ["N", "8j", 0.225, 0.3385, 0.691]], "relaxed_in": "r²SCAN", "starting_structure": "a calculated one from the Alexandria database"}, "ground_state": {"method": "r²SCAN", "program": "our DFT code", "energy_above_hull_meV_per_atom": 47, "magnetic_order": "ferromagnetic", "kind_of_order_is_decided_in_this_method": false}, "notes_on_the_results": {"notes": ["Within 1.5 eV of the Fermi level the density of states, per eV and atom and averaged over about 0.1 eV, is highest (1.47) at −1.25 eV. It stays above half of that from −2.73 to −0.73 eV, which reaches beyond those 1.5 eV. Within 1.5 eV of the Fermi level it is lowest (0.009) at +0.05 eV.", "The remaining notes are on the crystal's structure and ground state.", "The magnetic order is undecided, since the lowest states are too close to rank with confidence.", "The gap depends on the order: in r²SCAN and on the same k-points, another state, with opposed spins and no net moment, has a gap of 0.26 eV.", "The ground state's bands, in r²SCAN, touch or overlap only slightly, and that functional can close a real gap.", "Spin–orbit coupling takes the ground state's density of states at the Fermi level from 0.01 to 0.04 per eV per atom."]}, "run_times": {"this_property": ["Our DFT code, r²SCAN single point with density of states, 2 runs (12 atoms, 294 k-points, 1,440-point k-mesh for the density of states, spin-polarised): 98 s to 3.1 min each on 16 vCPUs.", "Of these, the runs added for the analysis of the shells (methods run: r²SCAN) used 26 vCPU-minutes.", "Of these, the runs added for the analysis of the Fermi level (methods run: r²SCAN) used 49 vCPU-minutes.", "A calculation may also rest on runs that weren't added for it."]}}